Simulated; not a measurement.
{"formula": "Ge4SeS3", "space_group": "Pm", "property": "piezoelectric response", "method": {"name": "r²SCAN+rVV10, from the Berry phases and stresses of strained cells, the Born charges and the vibrations at Γ, at 0 K, with the response to a field in r²SCAN", "program": "dft", "known_error": "In our tests of r²SCAN on three crystals like wurtzite, d₃₃ was 2 to 20% from the measured one, and a soft crystal's coefficients, or those whose electrons' and atoms' parts largely cancel, can be much further off."}, "caution": "The crystal's structure or ground state is in some doubt; see the notes after the results.", "structure": {"cell": {"a": 4.626, "b": 3.655, "c": 10.96, "beta": 90.07}, "sites": [["Ge", "1a", 0, 0, 0], ["Ge", "1a", 0.4955, 0, 0.3824], ["Ge", "1b", -0.0785, 0.5, 0.4843], ["Ge", "1b", 0.4126, 0.5, 0.8984], ["Se", "1a", 0.7201, 0, 0.8028], ["S", "1a", 0.2169, 0, 0.5641], ["S", "1b", 0.1998, 0.5, 0.3031], ["S", "1b", 0.6994, 0.5, 0.0768]], "relaxed_in": "r²SCAN+rVV10", "starting_structure": "a calculated one from the Open Quantum Materials Database"}, "values": {"largest_longitudinal_e_C_per_m2": null, "largest_longitudinal_d_pC_per_N": null, "largest_shear_d_pC_per_N": null, "size_of_hydrostatic_d_pC_per_N": null, "largest_longitudinal_g_mV_m_per_N": null, "largest_thickness_coupling_k2_percent": null, "largest_shear_thickness_coupling_k2_percent": null, "largest_clamped_film_e31f_C_per_m2": null, "largest_harvesting_figure_GPa": null, "e_C_per_m2": null, "d_pC_per_N": null}, "ground_state": {"method": "r²SCAN+rVV10", "program": "dft", "energy_above_hull_meV_per_atom": 74, "magnetic_order": "none"}, "notes_on_the_results": {"notes": ["No reliable coefficients were found. A vibration at Γ is imaginary, at 26i cm⁻¹, so in r²SCAN+rVV10 the crystal would distort, unless zero-point motion or heat holds it. The response to a strain is given only at a minimum. That vibration's kinetic energy is 61% Ge, 24% S and 14% Se. Moving the atoms along the vibration at 26i cm⁻¹ would lower the space group to P1.", "The remaining notes are on the crystal's structure and ground state.", "The crystal's relaxation moved far from the starting structure.", "At its size, the gap in r²SCAN+rVV10 is typically 20 to 40% too narrow, by our tests, and can be under half the real one."]}, "run_times": {"this_property": ["r²SCAN+rVV10 finite-difference Γ-point phonons with their ground state, 2 runs (8 atoms): 2.0 min (120 k-points) and 13 min (480 k-points) on 16 vCPUs.", "r²SCAN DFPT permittivity and Born charges with their ground state (8 atoms, 120 k-points, 280-point k-mesh for the density and further k-points of its own for the field's response): 1.9 min on 16 vCPUs (AMD EPYC).", "Together these used 4.4 vCPU-hours."]}}